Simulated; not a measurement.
{"formula": "Li4PdP2S8", "space_group": "P-1", "property": "band gap", "method": {"name": "HSE06, without phonons or spin–orbit coupling, but for the values that name the coupling", "program": "dft", "known_error": "In our tests on nine compounds of Pd, Pt or Ir without moments, none an oxide, fluoride or chloride, HSE06 missed the measured gap by 0.3 eV on average, either way."}, "notes": ["Coordinates of k are in the reciprocal axes of the conventional cell."], "structure": {"cell": {"a": 6.914, "b": 6.657, "c": 6.867, "alpha": 87.32, "beta": 83.97, "gamma": 84.15}, "sites": [["Li", "2i", 0.1845, 0.4258, 0.133], ["Li", "2i", 0.3052, 0.8613, 0.5458], ["Pd", "1a", 0, 0, 0], ["P", "2i", 0.1875, 0.3019, 0.6895], ["S", "2i", 0.0938, 0.7939, 0.2685], ["S", "2i", 0.1741, 0.5898, 0.7769], ["S", "2i", 0.307, 0.1102, 0.9013], ["S", "2i", 0.3325, 0.2391, 0.4261]], "relaxed_in": "r²SCAN", "starting_structure": "a calculated one from the Open Quantum Materials Database"}, "values": {"band_gap_eV": 2.73, "gap_type": "indirect", "valence_top_at": "Γ", "conduction_bottom_at": "zone-boundary point k = (0.5, 0, 0.5)", "least_direct_gap_eV": 2.99, "least_direct_gap_at": "zone-boundary point k = (0.5, 0.5, 0)", "band_gap_with_spin_orbit_eV": 2.73}, "ground_state": {"method": "r²SCAN", "program": "dft", "energy_above_hull_meV_per_atom": 24, "band_gap_eV": 1.85, "magnetic_order": "none"}, "notes_on_the_results": {"notes": ["Spin–orbit coupling doesn't change the gap in r²SCAN on this structure, and so is taken not to change HSE06's."]}, "run_times": {"this_property": ["HSE06 single point with band energies (15 atoms, 36 k-points, bands at 9 k-points): 31 s on 16 vCPUs (Intel Xeon).", "r²SCAN+SOC single point with band energies (15 atoms, 36 k-points, with a search for the band edges over many further k-points): 21 s on 16 vCPUs (Intel Xeon).", "Together these used 14 vCPU-minutes.", "Of these, the runs added for a study of the band edges with spin–orbit coupling (methods run: r²SCAN+SOC) used 5.6 vCPU-minutes.", "A calculation may also rest on runs that weren't added for it."]}}